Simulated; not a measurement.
{"formula": "Hg3BeSe4", "space_group": "I-42m", "property": "effective masses", "method": {"name": "r²SCAN+rVV10 without spin–orbit coupling or phonons, as the bare bands' conductivity masses, averaged over each edge's carriers at 300 K", "program": "The DFT code and BoltzTraP2 26.3.1"}, "notes": ["A carrier's mass is the harmonic mean over directions.", "The distance to the next band is the least at one k-point, among the states within 0.1 eV of the edge.", "A density-of-states mass gives the effective density of states at 300 K, and can lie under the conductivity mass where a band isn't parabolic.", "Spin–orbit coupling on its heavy atoms can change the masses markedly.", "Spin–orbit coupling splits a degenerate valence top, and can make the holes' density-of-states mass lighter.", "The remaining notes are on the crystal's structure and ground state.", "The ground state's two gaps alone don't show whether spin–orbit coupling has inverted the bands."], "caution": "Some of these results are doubtful; see the notes after them.", "values": {"electron_mass_mₑ": 0.05, "electron_masses_by_direction_mₑ": {"in the ab plane": 0.044, "along c": 0.066}, "electron_density_of_states_mass_mₑ": 0.043, "effective_density_of_conduction_states_at_300_K_per_cm3": 2.3e+17, "conduction_bottom_at": "Γ", "distance_to_the_next_conduction_band_eV": 2.13, "hole_mass_mₑ": 0.57, "hole_masses_by_direction_mₑ": {"in the ab plane": 0.59, "along c": 0.55}, "hole_density_of_states_mass_mₑ": 1.1, "effective_density_of_valence_states_at_300_K_per_cm3": 2.7e+19, "valence_top_at": "Γ", "distance_to_the_next_valence_band_eV": 0.0}, "structure": {"cell": {"a": 5.893, "c": 11.668}, "sites": [["Hg", "2a", 0, 0, 0], ["Hg", "4d", 0, 0.5, 0.25], ["Be", "2b", 0, 0, 0.5], ["Se", "8i", 0.2189, 0.2189, 0.3887]], "relaxed_in": "r²SCAN+rVV10", "starting_structure": "a calculated one from the Alexandria database"}, "ground_state": {"method": "r²SCAN+rVV10", "program": "dft", "energy_above_hull_meV_per_atom": 37, "magnetic_order": "none"}, "notes_on_the_results": {"notes": ["Two bands meet at the valence top.", "The gap of these bands, 0.30 eV, is well under HSE06's with spin–orbit coupling, 0.68, so a light band's mass is probably too light.", "The remaining notes are on the crystal's structure and ground state.", "In r²SCAN+rVV10, a gap as narrow as this crystal's is often half the real one, or less."], "on_the_method": {"known_error": "These bands' gap is far from HSE06's, which our tests don't cover, and a light band's mass can then be off by a factor of two or more."}}, "run_times": {"this_property": ["r²SCAN+rVV10 single point with band energies, 2 runs (8 atoms, 147 k-points): 15 s (bands at 30 k-points) and 18 s (bands at 1 k-point) on 4 vCPUs (AMD EPYC).", "r²SCAN+rVV10 single point with band energies, 5 runs (8 atoms, 147 k-points): from 12 s (bands at 147 k-points) to 39 s (bands at 320 k-points) on 16 vCPUs, summing to 2.2 min.", "BoltzTraP2, band interpolation and Boltzmann transport (8 atoms, 4 bands, 659 irreducible k-points): 23 s on 4 vCPUs (AMD EPYC).", "Together these used 39 vCPU-minutes."]}}